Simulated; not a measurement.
{"formula": "TaRuAs", "space_group": "F-43m", "property": "point defect", "of": {"defect": "Ta vacancy"}, "method": {"name": "HSE06 supercell at one k-point, with the atoms held where r²SCAN left them after a search in PBEsol, and corrected for its size", "program": "VASP 6.6.1, with our DFT code for the band gap and the permittivities, and pydefect 0.10.1 for the correction"}, "notes": ["Each charge's spin was chosen at a k-point that splits degenerate levels, and in PBEsol unless another came close there, so a higher one may be the true one."], "caution": "Some of these results are doubtful; see the notes after them.", "structure": {"cell": {"a": 5.934}, "sites": [["Ta", "4a", 0, 0, 0], ["Ru", "4c", 0.25, 0.25, 0.25], ["As", "4b", 0.5, 0.5, 0.5]], "relaxed_in": "r²SCAN", "starting_structure": "a calculated one from the Alexandria database"}, "values": {"host_band_gap_eV": 1.33, "stable_charges": null, "transition_levels": [{"charges": "+1/0", "above_valence_band_eV": 0.87, "below_conduction_band_eV": 0.46}, {"charges": "0/-1", "above_valence_band_eV": 0.88, "below_conduction_band_eV": 0.45}, {"charges": "-1/-2", "above_valence_band_eV": 0.89, "below_conduction_band_eV": 0.44}, {"charges": "-2/-3", "above_valence_band_eV": 1.1, "below_conduction_band_eV": 0.23}]}, "ground_state": {"method": "r²SCAN", "program": "our DFT code", "energy_above_hull_meV_per_atom": 0, "magnetic_order": "none"}, "notes_on_the_results": {"notes": ["Charges from +3 to −3 were calculated, in a supercell of 48 atoms whose images lie 10.3 Å apart. There, at one mean-value k-point, away from Γ, VASP relaxed 19 defect structures with PBEsol, and then, with r²SCAN, the best at each charge that the defect held. A relaxation stops, often at its first step in the second functional, once it is predicted to gain under 4 meV more in the first or 8 meV in the second, and that gain is counted. One that runs out of steps may have up to 50 meV left. The size correction (after Kumagai and Oba) uses a static permittivity of 29.", "VASP then ran HSE06 on six of the defect's structures and on the perfect cell, with the atoms held. Those are the states that were stable in r²SCAN or might become so, and the hybrid hasn't tested any other charge. The valence-band top is the perfect cell's highest level, moved by r²SCAN's step from its k-point to the true top, and the gap of 1.3 eV is HSE06's by our DFT code. These values leave out spin–orbit coupling, which narrows the ground state's gap by 0.02 eV.", "The study in r²SCAN has these doubts. A separate search, for the crystal's doping limits, found this defect lower, with a formation energy at the valence-band top of 5.95 eV at a charge of −4 and 7.06 eV at −5. So which charges are stable isn't settled, nor is any level or energy that this undercuts. The hybrid ran only on its structures, so a level beside a charge of −4 and −5 isn't settled here either.", "As the Fermi level rises through the gap, the defect's charge seems to go from +1 to 0, then −1, then −2, then −3. (+1/0) lies 0.87 eV above the valence-band top and 0.46 eV below the conduction-band bottom. (0/−1) lies 0.88 eV above the valence-band top and 0.45 eV below the conduction-band bottom. (−1/−2) lies 0.89 eV above the valence-band top and 0.44 eV below the conduction-band bottom. (−2/−3) lies 1.10 eV above the valence-band top and 0.23 eV below the conduction-band bottom.", "Counting from the valence-band top, the study from r²SCAN's energies, in the same gap, has (+1/0) at 0.87 eV; (0/−1) at 0.92 eV; (−1/−2) at 0.95 eV; (−2/−3) at 1.08 eV.", "At a charge of +1, its 4 nearest Ru (at first 2.57 Å away) move about 0.15 Å inwards, and its 6 nearest As (at first 2.97 Å away) move about 0.05 Å outwards. At a charge of 0, with one unpaired electron and 51% of the atoms' spin on one Ru, its 4 nearest Ru (at first 2.57 Å away) move about 0.1 Å inwards, and its 6 nearest As (at first 2.97 Å away) move about 0.05 Å outwards. At a charge of −1, with two unpaired electrons and 73% of the atoms' spin on three Ru, its 4 nearest Ru (at first 2.57 Å away) move about 0.05 Å inwards, and its 6 nearest As (at first 2.97 Å away) move by under 0.05 Å on average. At a charge of −2, with three unpaired electrons and 73% of the atoms' spin on four Ru, its 4 nearest Ru (at first 2.57 Å away) move by under 0.05 Å on average, and its 6 nearest As (at first 2.97 Å away) move by under 0.05 Å on average. At a charge of −3, with two unpaired electrons and 69% of the atoms' spin on three Ru, its 4 nearest Ru (at first 2.57 Å away) move about 0.1 Å outwards, and its 6 nearest As (at first 2.97 Å away) move about 0.05 Å inwards.", "That near the conduction-band bottom, and at so high a charge, (−2/−3) may not lie in the gap at all, given the error of the correction for the cell's size.", "The charges 0, −1 and −2 are stable by 0.11 eV at most, which is within this method's error, so they may not all be stable.", "The remaining notes are on the crystal's structure and ground state.", "At its size, the gap in r²SCAN is typically 20 to 40% too narrow, by our tests, and can be under half the real one."], "on_the_method": {"known_error": "This sort of defect wasn't checked systematically, but donors' levels deeper than 0.1 eV were 0.3 eV from measured ones on average, and anion vacancies' 0.5 eV."}}, "run_times": {"this_property": ["Our DFT code, r²SCAN single point (3 atoms, 6×6×6 k-mesh): 5 s on 4 vCPUs (Intel Xeon).", "Our DFT code, HSE06 single point with band energies (3 atoms, 7×7×7 k-mesh, bands at 4 k-points): 38 s on 16 vCPUs (AMD EPYC).", "Our DFT code, r²SCAN single point with band energies (3 atoms, 7×7×7 k-mesh, bands at 4 k-points): 4 s on 4 vCPUs (AMD EPYC).", "Our DFT code, r²SCAN DFPT Γ-point phonons, permittivity and Born charges with their ground state (3 atoms, 432 k-points, further k-points of its own for the field's response): 23 s on 4 vCPUs (AMD EPYC).", "pydefect, finite-size charge corrections, 29 runs: 2 to 3 s each on 4 vCPUs, summing to 78 s.", "Its runs, timed or not, include those on the perfect crystal, and the semilocal search for the defect's structures."]}}